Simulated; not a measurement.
{"formula": "AgMg2GaSe4", "space_group": "I-42m", "property": "lattice thermal conductivity", "of": {"temperature_K": 300}, "method": {"name": "the phonons' Boltzmann equation with three-phonon, four-phonon and isotope scattering, and wave-like tunnelling between branches, on forces from r²SCAN+rVV10", "program": "The DFT code, phono3py 4.13 and FourPhonon 1.3, with our own scripts for the force constants", "known_error": "In our test of r²SCAN near 300 K on 44 crystals that are bonded in three dimensions, it lay typically 13% above single crystals' measured values and 50% above polycrystals', and one in ten was off by a factor of 2."}, "notes": ["The crystal is taken as perfectly ordered, and any mixing of its elements on one kind of site, as in a solid solution, would usually lower the conductivity, and greatly if their masses differ widely.", "The conductivity is a mean over directions, for the perfect lattice as it is at 0 K, whether or not that survives to this temperature.", "The force constants were fitted to the forces in 140 randomly displaced supercells, with Born charges found by perturbation theory with r²SCAN.", "The strongest bonds set the cubic forces' share, which says little of a loosely held atom.", "The carriers' medians are weighted by the heat that each mode carries, and that of the free path needn't be the product of the other two. These medians follow whichever modes still carry the heat, so more scattering can raise them.", "Branches are counted from the lowest at each wavevector.", "The phonons' mesh has 1,210 wavevectors, and a listed mode's share of the heat is that of all its equivalent wavevectors together. The modes nearest Γ also stand for the longer waves that the mesh misses, so their shares, and those of the lowest frequencies, depend on the mesh. The four-phonon rates are sampled at random, so the lifetime and share of a mode that is scattered mostly that way can be far off.", "Tunnelling between branches is in the conductivity, and is left out of the shares of the heat and of the medians.", "The grains' walls are taken to scatter every phonon. The values by axis within one grain have the bulk crystal's tunnelling.", "Wavevectors q are in the reciprocal axes of the conventional cell.", "The remaining notes are on the crystal's structure and ground state.", "r²SCAN+rVV10 puts Cu's and Ag's filled d levels too high, so such a compound's gap is typically 0.6 to 1.1 eV too narrow, and can close."], "caution": "Some of these results are doubtful; see the notes after them.", "structure": {"cell": {"a": 5.987, "c": 11.27}, "sites": [["Ag", "2a", 0, 0, 0], ["Mg", "4d", 0, 0.5, 0.25], ["Ga", "2b", 0, 0, 0.5], ["Se", "8i", 0.2324, 0.2324, 0.3769]], "relaxed_in": "r²SCAN+rVV10", "starting_structure": "a calculated one, made by putting other elements into a structure from the Materials Project or the Crystallography Open Database and relaxing it with the learned potential PET-OMat"}, "values": {"conductivity_W_per_m_K": 2.4, "conductivity_by_axis_W_per_m_K": {"a": 2.5, "b": 2.5, "c": 2.3}, "isotopically_pure_conductivity_W_per_m_K": 2.5, "conductivity_in_100_nm_grains_W_per_m_K": 1.4, "conductivity_by_axis_within_one_100_nm_grain_W_per_m_K": {"a": 1.5, "b": 1.5, "c": 1.4}, "frequency_below_which_heat_is_carried_in_100_nm_grains_cm-1": {"50%": 52, "90%": 110}, "percent_of_heat_by_the_lowest_three_branches_in_100_nm_grains": 47, "lattice_thermal_diffusivity_mm2_per_s": 1.6, "isochoric_heat_capacity_MJ_per_m3_K": 1.53, "heat_carriers": {"median_free_path_nm": 59, "median_speed_km_per_s": 1.8, "median_lifetime_ps": 30, "percent_of_heat_capacity_that_carries_half_the_heat": 0.49}, "frequency_below_which_heat_is_carried_cm-1": {"50%": 24, "90%": 94}, "percent_of_heat_by_frequency_cm-1": {"0 to 20": 39, "20 to 40": 26, "40 to 60": 9, "60 to 80": 10, "80 to 100": 8, "100 to 120": 3, "over 120": 4}, "percent_of_heat_by_branch": {"1": 31, "2": 24, "3": 12, "4": 4, "5": 5, "6": 5, "7 to 24": 19}, "modes_that_carry_the_most_heat": [{"branch": 1, "at": "q = (1/11, 0, 0)", "equivalent_wavevectors": 4, "frequency_cm-1": 11, "speed_km_per_s": 2.1, "lifetime_ps": 410, "percent_of_heat": 9.1}, {"branch": 3, "at": "q = (1/11, 0, 0)", "equivalent_wavevectors": 4, "frequency_cm-1": 20, "speed_km_per_s": 3.8, "lifetime_ps": 59, "percent_of_heat": 4.2}, {"branch": 2, "at": "q = (1/11, 0, 0)", "equivalent_wavevectors": 4, "frequency_cm-1": 11, "speed_km_per_s": 2.1, "lifetime_ps": 180, "percent_of_heat": 3.9}, {"branch": 2, "at": "q = (1/11, 0, 1/5)", "equivalent_wavevectors": 8, "frequency_cm-1": 19, "speed_km_per_s": 2.2, "lifetime_ps": 80, "percent_of_heat": 3.6}, {"branch": 1, "at": "q = (1/11, 0, 1/5)", "equivalent_wavevectors": 8, "frequency_cm-1": 11, "speed_km_per_s": 1.5, "lifetime_ps": 160, "percent_of_heat": 3.3}, {"branch": 2, "at": "q = (1/11, 1/11, 0)", "equivalent_wavevectors": 4, "frequency_cm-1": 18, "speed_km_per_s": 2.3, "lifetime_ps": 120, "percent_of_heat": 2.8}, {"branch": 3, "at": "q = (0, 0, 1/5)", "equivalent_wavevectors": 2, "frequency_cm-1": 22, "speed_km_per_s": 3.6, "lifetime_ps": 62, "percent_of_heat": 2.5}, {"branch": 1, "at": "q = (1/11, 1/11, 1/5)", "equivalent_wavevectors": 8, "frequency_cm-1": 15, "speed_km_per_s": 1.6, "lifetime_ps": 100, "percent_of_heat": 2.1}], "heat_capacity_weighted_anharmonic_linewidth_percent_of_frequency": 2.0, "cubic_forces_at_classical_thermal_displacements_percent_of_harmonic": 22, "four_phonon_percent_of_heat_carrying_phonons_scattering": 24, "tunnelling_percent_of_conductivity": 4}, "ground_state": {"method": "r²SCAN+rVV10", "program": "dft", "energy_above_hull_meV_per_atom": 17, "magnetic_order": "none"}, "notes_on_the_results": {"notes": ["The conductivity would be 33% higher without four-phonon scattering, and unchanged in the relaxation-time approximation.", "Our own correction for the longest sound waves, which phono3py's mesh samples poorly, gives 15% of the conductivity.", "Tunnelling isn't calculated again for the mean values without four-phonon scattering, with one isotope of each element and in grains, but is held at 0.10 W/(m K).", "By the fitted force constants, the lowest optical mode at Γ is 44 cm⁻¹, moving the atoms mostly perpendicular to c, with 47% of its kinetic energy on Se, 42% on Ag and 11% on Mg; and the lowest mode of the waves that double the cell, at q = (1/2, 1/2, 0), is 34 cm⁻¹, moving the atoms mostly perpendicular to c, with 56% of its kinetic energy on Ag and 35% on Se. Under 40 cm⁻¹ the fit can be off by tens of cm⁻¹, and can hide a weak instability.", "A separate calculation of its harmonic spectrum, by frozen waves, found no imaginary mode at its own wavevectors."]}, "run_times": {"this_property": ["Drawing of randomly displaced supercells: 1 s on 4 vCPUs (AMD EPYC).", "r²SCAN+rVV10 single point, 116 runs: from 8 s (32 atoms, 2×2×2 k-mesh) to 35 s (40 atoms, 9 k-points) on 16 vCPUs, summing to 27 min.", "r²SCAN+rVV10 single point, 28 runs (24 atoms): from 15 s (9 k-points) to 25 s (12 k-points) on 4 vCPUs (AMD EPYC), summing to 9.3 min.", "r²SCAN DFPT permittivity and Born charges with their ground state (8 atoms, 75 k-points, further k-points of its own for the field's response): 39 s on 4 vCPUs (AMD EPYC 9R45).", "phono3py and FourPhonon, phonon Boltzmann transport with three-phonon scattering and randomly sampled four-phonon processes, after a fit of force constants to given forces (8 atoms, 1,210 three-phonon q-points): 3.5 min on 16 vCPUs (AMD EPYC).", "Together these used 8.7 vCPU-hours."]}}